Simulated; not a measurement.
{"formula": "Sr2TmRuO6", "space_group": "P2_1/c", "property": "band gap", "method": {"name": "HSE06, without phonons or spin–orbit coupling", "program": "our DFT code", "known_error": "In our one test on a magnet of a 4d or 5d metal HSE06's gap was about 2 eV wider than the measured one, and in 44 magnetic insulators of 3d metals it missed by 0.7 eV on average."}, "notes": ["Real 4f levels can lie within the gap, and absorb light below it.", "Coordinates of k are in the reciprocal axes of the conventional cell.", "The remaining notes are on the crystal's structure and ground state.", "Tm is calculated as trivalent, with its 4f electrons held in the core, so their moment and levels are left out. Its PAW file is pslibrary's, regenerated with an added f projector that was set by agreement with VASP.", "Tm's empty 4f level may really lie below the conduction band, and narrow the gap.", "r²SCAN can choose the wrong magnetic order, or give one to a crystal that really has none."], "caution": "The crystal's structure or ground state is in some doubt; see the notes after the results.", "structure": {"cell": {"a": 5.738, "b": 5.754, "c": 9.916, "beta": 125.09}, "sites": [["Sr", "4e", 0.2568, 0.0283, 0.7508], ["Tm", "2a", 0, 0, 0], ["Ru", "2d", 0.5, 0, 0.5], ["O", "4e", 0.1979, 0.0135, 0.2642], ["O", "4e", 0.2677, 0.7055, 0.0346], ["O", "4e", 0.3321, 0.2313, 0.0355]], "relaxed_in": "r²SCAN", "starting_structure": "a calculated one from the Materials Project"}, "values": {"band_gap_eV": 2.33, "gap_type": "indirect", "valence_top_at": "zone-boundary point k = (0.5, 0.5, 0)", "conduction_bottom_at": "zone-boundary point k = (0, 0, 0.5)", "least_direct_gap_eV": 2.5, "least_direct_gap_at": "zone-boundary point k = (0, 0, 0.5)"}, "ground_state": {"method": "r²SCAN", "program": "our DFT code", "energy_above_hull_meV_per_atom": 0, "band_gap_eV": 1.05, "magnetic_order_without_4f_moments": "antiferromagnetic"}, "notes_on_the_results": {"notes": ["The remaining notes are on the crystal's structure and ground state.", "The ground state leaves out spin–orbit coupling, which is strong on Ru, and can change or remove the moments, and with them the order and any gap."]}, "run_times": {"this_property": ["Our DFT code, HSE06 single point with band energies (20 atoms, 36 k-points, bands at 8 k-points, spin-polarised): 10 min on 16 vCPUs (AMD EPYC)."]}}